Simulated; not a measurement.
{"formula": "Y12Fe6Zn", "space_group": "Im-3", "property": "relaxed structure and formation energy", "method": {"name": "r²SCAN", "program": "dft", "known_error": "On magnetic metals in our tests, it missed measured formation enthalpies by 0.08 eV per atom and volumes by 2% on average. Its competing phases and elements may have used any of our builds. Put on one zero, their energies agreed within 0.13 meV per atom in nine of ten, but about one magnetic run in fifty ended in another state."}, "notes": ["A learned potential took the relaxation's first steps, and DFT finished it. No distortion of lower symmetry was looked for, except any that an order of spins or orbitals brings, so the crystal may be unstable against one.", "The hull is built from a list of measured and predicted phases of these elements, in the same method. Most of those were relaxed by a learned potential and then loosely by DFT, which in a few left the potential's cell as it was.", "In our tests the cohesive energies of 22 transition metals missed by 0.4 eV per atom on average, and a compound carries its elements' errors in proportion.", "The states at the Fermi level are averaged over about 0.1 eV.", "The formation energy is relative to hcp Y (ferromagnetic in r²SCAN, unlike the real metal; the moments lower that metal by about 40 meV per Y atom), ferromagnetic bcc Fe and hcp Zn.", "Our list of phases has no other structure of this formula, so none was compared.", "r²SCAN puts the magnetic metals Cr, Fe and Co too low in energy beside many of their compounds, so one that has been made can seem unstable, most of all where that element is among its competing phases. In our tests, the formation energies of CoSb, Co₂P, Zr₂Co, HfCo₂, FeGe, FeSi and Cr₃Si lay about 0.1 to 0.2 eV per atom above measured ones, but those of Pt's alloys with Cr or Fe (CrPt₃, FePt, FePt₃ and Fe₃Pt) lay about as far below.", "r²SCAN can give a metal moments that are too large, or that the real one lacks, and can choose the wrong order."], "structure": {"cell": {"a": 9.788}, "sites": [["Y", "24g", 0, 0.1922, 0.2942], ["Fe", "12e", 0.1119, 0, 0.5], ["Zn", "2a", 0, 0, 0]], "relaxed_in": "r²SCAN", "before_relaxation": {"source": "a guess, made by putting other elements into a known structure and scaling its cell", "space_group": "Im-3", "cell": {"a": 9.698}, "sites": [["Y", "24g", 0, 0.1865, 0.3008], ["Fe", "12e", 0.1229, 0, 0.5], ["Zn", "2a", 0, 0, 0]]}}, "values": {"formation_energy_eV_per_atom": 0.061, "energy_above_hull_meV_per_atom": 111, "cohesive_energy_eV_per_atom": 4.09, "band_gap_eV": 0.0, "states_at_fermi_level_per_eV_per_atom": 0.82, "unenhanced_sommerfeld_coefficient_mJ_per_K2_per_mol_of_atoms": 1.93, "density_g_per_cm3": 5.2, "volume_Å3_per_atom": 24.68, "magnetic_order": "ferromagnetic", "kind_of_order_is_decided_in_this_method": true, "net_moment_μB_per_formula_unit": 8.83, "dimensions_of_bonding": 3, "is_polar": false, "nearest_neighbours_Å": {"Fe–Fe": 2.19, "Y–Fe": 2.78, "Y–Zn": 3.44}, "neighbours": {"Y": "4 Fe (1 at 2.78, 2 at 2.97 and 1 at 3.50 Å), 1 Zn at 3.44 Å and 8 Y (4 at 3.58 and 4 at 3.63 Å)", "Fe": "1 Fe at 2.19 Å and 8 Y (2 at 2.78, 4 at 2.97 and 2 at 3.50 Å)", "Zn": "12 Y at 3.44 Å [icosahedron]"}, "lowest_mixture_of_other_formulas": [{"formula": "Y", "share_of_atoms": 0.444}, {"formula": "Y6Fe23", "space_group": "Fm-3m", "share_of_atoms": 0.398, "formation_energy_eV_per_atom": -0.017, "structure_is_from": "the Materials Project"}, {"formula": "Y2Zn", "space_group": "Pnma", "share_of_atoms": 0.158, "formation_energy_eV_per_atom": -0.273, "structure_is_from": "OQMD"}], "energy_above_that_mixture_meV_per_atom": 111}, "run_times": {"relaxation_and_ground_state": ["The learned potential PET-OMat, first guess at the structure, which DFT may not use (19 atoms): 9 s on 4 vCPUs (AMD EPYC).", "r²SCAN single point, 2 runs (19 atoms): 14 s (5×5×5 k-mesh, light settings) and 35 s (3×3×3 k-mesh, spin-polarised) on 4 vCPUs (Intel Xeon).", "r²SCAN single point, 15 runs (spin-polarised): from 13 s to 66 s (both of those: 19 atoms, 5×5×5 k-mesh, light settings) on 16 vCPUs, summing to 8.7 min.", "r²SCAN relaxation, 2 runs (spin-polarised, 5 steps): 41 s (19 atoms, 5×5×5 k-mesh) and 78 s (38 atoms, 54 k-points) on 16 vCPUs (Intel Xeon).", "r²SCAN single point with band energies (19 atoms, 6×6×6 k-mesh, bands at 35 k-points, spin-polarised): 32 s on 16 vCPUs (Intel Xeon).", "Together these used 3.0 vCPU-hours."]}}